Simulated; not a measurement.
{"defect": "a dangling bond on N, backed by two Ga and one Al", "passivant": "S in place of the N", "place": "1.3 Å into the Al₀.₂₅Ga₀.₇₅N from interface 2, the N face, (000-1), of Al₀.₂₅Ga₀.₇₅N under Al₂O₃", "stack": "Al₂O₃ on Al₀.₂₅Ga₀.₇₅N(0001)", "series": ["one dangling bond's passivants (at H167, a dangling bond on N, backed by two Ga and one Al) in a stack of Al₂O₃ on Al₀.₂₅Ga₀.₇₅N(0001), by the passivant", "S in place of the N on the dangling bonds in a stack of Al₂O₃ on Al₀.₂₅Ga₀.₇₅N(0001)", "S in place of the X (X is the site's own atom), at the dangling bond that H167 leaves in a stack of Al₂O₃ on Al₀.₂₅Ga₀.₇₅N(0001), and in stacks of the same bonding, by the channel's share of Al"], "model": "The clean cell has 285 atoms and is 11.5 × 11.5 Å in the plane. It repeats 13 Å of Al₀.₂₅Ga₀.₇₅N and 11 Å of amorphous Al₂O₃, with no vacuum. The cell is a periodic stack of 13 Å of Al₀.₂₅Ga₀.₇₅N(0001), at GaN's r²SCAN lattice in the plane, and 11 Å of amorphous Al₂O₃, of about 3.2 g/cm³. The alloy's Al atoms lie at random, while its band edges are those of an ordered crystal. The channel's two faces have 12 N–Al, 10 Ga–O, 4 Al–O, 3 N–H and 1 Ga–H bonds. The film has just enough oxygen to close every shell. The learned potentials NEP89 and PET-MAD melted the film and cooled it over about 110 ps, with restraints that kept the faces' chosen bonds, the layers and a small dipole, and hindered its crystallising. It was chosen from several such quenches for a clean gap and a weak field in the channel, in r²SCAN, as Al₂O₃ on GaN(0001), whose elements were then changed. r²SCAN made and undid 24 defects in it, to let it settle, and relaxed its atoms and its period. A real interface has many local structures, and this is only one model. The disorder of so small a cell leaves a built-in field of about 0.6 V/nm in the film, in HSE06, which shifts its levels with depth. The Al₂O₃ has partly ordered, following the crystal, with its O in five planes, so it is no true glass, though its band edges are taken as the glass's.", "method": "Plane-wave PAW DFT in our DFT code, with waves that fade out about a cutoff of 510 eV and end at 561, the one k-point (¼, ¼, ¼) and 0.01 eV of Gaussian smearing. The meta-GGA r²SCAN and the screened hybrid HSE06 each relaxed all the atoms, at a fixed lattice. The learned potential PET-MAD, which knows no charge, relaxed 11 starts of the bare defect and 17 with the passivant, and proposed their forms. Rough neutral single points, and then the relaxed states' orbitals, suggested which charges could be stable with the Fermi level between about -1.0 and 4.4 eV on HSE06's scale below. No charge past ±4 was tried, nor past ±2 in a cell that differs from the clean one only by an O atom or an added H. r²SCAN relaxed the likeliest forms, and any that were built by rule, with the charge +3, +2, +1, 0 or −1 when bare and +2, +1 or 0 with the passivant. HSE06 relaxed the lowest of them, and further starts. Each charge's lowest state was then solved again with a free spin and a search for lower electronic states. A charge counts only if it stays at the defect, and its periodic images are removed by this study's own solution of Komsa and Pasquarello's model for layered dielectrics. The single points are only of the charges that HSE06 holds. So small a cell can't show a shallow level. A layer's band edges are calculated apart, in the same functional on a k-mesh, and lined up by the potential at its inner atoms. They are the bulk material's, and lack a thin layer's confinement, though a monolayer's are those of the lone sheet. A crystal's have r²SCAN's shift from spin–orbit coupling, which nothing else has, and a glass's lie in the tails of its bands. No energy has vibrations or temperature.", "known_errors": "Against 10 measured activation energies of H₂'s reaction with dangling bonds and of the H's loss, with zero-point terms, HSE06 was 0.35 eV off on average (16% of their size). That missed our marks, but beat predicting no change between like cases. The others' mean misses were: HISS 0.36 eV (17%), r²SCAN 0.39 eV (18%). At the Si and Ge of a channel, its barriers counted from H₂ in the gas were on average 0.33 eV too low (21%), and its energies to free an H atom 0.48 eV too high (18%). Some of the measured barriers count from H₂ dissolved in the oxide, which could move that first error by 0.1 eV (6%) either way. Those are all in Si, SiGe, SiC or SiO₂, and no other material's, passivant's or step's energy was checked. r²SCAN's anharmonic X–H stretches were on average 2.6% from 12 measured ones, some of them on free surfaces. That failed our check, as it did no better between like cases than predicting no change. Against 10 measured levels of dangling bonds at Si and SiC under SiO₂, HSE06 was 0.58 eV off on average (28% of the gap). That failed our check, as it did no better between like cases than predicting no change. On Si its +1/0 levels were on average 0.31 eV too low (28%), and its 0/−1 levels 0.13 eV too high (12%). On SiC those of a C adatom over a second-layer C, which may not be the measured centre, were 2.01 eV too high (62%). On the hollow site, which was tried afterwards, its +1/0 level was 0.43 eV too low (13%), and its 0/−1 level 0.92 eV too high (28%). Against 46 measured levels of main-group defects in bulk crystals, placed in the middle of such stacks' channels, HSE06 gave a value for 43, and was 0.13 eV off on average (7% of the gap). That missed our marks, but beat predicting no change between like cases. Against 24 measured levels of transition metals placed likewise, HSE06 was 0.18 eV off on average (13% of the gap). That passed our check. Against 9 measured levels in insulators, which are less surely assigned, HSE06 gave a value for 7, and was 0.54 eV off on average (8% of the insulator's calculated gap), mostly too low. That missed our marks, but beat predicting no change between like cases. Against 36 measured valence offsets at insulators, HSE06 was 0.73 eV off on average (36% of their size), mostly too low. That missed our marks, but beat predicting no change between like cases. HSE06's isotropic hyperfine couplings were a median of 22% from 9 measured ones. That missed our marks, but beat predicting no change between like cases. This stack's HSE06 barrier for holes from Al₀.₂₅Ga₀.₇₅N into amorphous Al₂O₃, at its (0001) face, is 0.77 eV (77%) under the median of 2 laboratories' measurements. This stack's HSE06 barrier for electrons from Al₀.₂₅Ga₀.₇₅N into amorphous Al₂O₃, at its (0001) face, is 0.64 eV (30%) under one laboratory's measurement. A 4×4 k-mesh moved r²SCAN's formation energies of seven defects by up to 0.03 eV (about 1%) in a stack on Si that is 12 Å wide, and a Si vacancy's by 0.18 eV (about 5%) in one of 11 Å. The search for forms had one round unless the method says two, and it can miss a lower one, above all in a glass. After one round, a harder search put some charge over 0.1 eV lower in r²SCAN in 18 of 70 random defects, by 0.55 eV on average (19% of those formation energies) and up to 1.3. After two, a third round did so in 8 of 50 others, by 0.47 eV on average (23% of those formation energies) and up to 1.0. A state with fewer than two unpaired electrons had our DFT code's light search for lower electronic states, and its standard one lowered none of 180 such states. In 139 defects, VASP's r²SCAN levels on the same structures differed by 0.02 eV on average (0.8% of the first layer's HSE06 gap). In 73 cases drawn at random, a wider search from another seed found a passivated form over 0.1 eV lower in r²SCAN for 21, by up to 3.44 eV (74% of its binding energy). In 69 cases, VASP's r²SCAN binding energy on the same structures differed by 0.03 eV on average (0.5%).", "notes": ["With the passivant: Other charges were tried only in r²SCAN, which gave none that HSE06 took up. This cell can't show a shallow level."], "conventions": "Edges, levels and orbitals count from each functional's own valence edge of Al₀.₂₅Ga₀.₇₅N, where that layer comes nearest to the bare defect. A built-in field makes that edge vary with depth, which moves any energy that changes the charge. A binding energy is what it takes to remove the passivant, and a reaction energy is negative where passivation gives energy off. A solid element has its r²SCAN structure, a dense k-mesh, and no spin unless it's Cr, Mn, Fe, Co or Ni. An energy at an edge or at mid-gap has the Fermi level there in Al₀.₂₅Ga₀.₇₅N, and each defect in its lowest held charge. Atoms keep their numbers in the clean stack, added ones follow those, and z runs across the layers. Each near atom is at its periodic image nearest the defect, so a bond may cross the cell's edge. An IAO charge is an atom's charge in our DFT code's intrinsic atomic orbitals.", "band_edges_eV": {"HSE06": {"Al₀.₂₅Ga₀.₇₅N": {"valence": 0.0, "conduction": 3.71}, "amorphous Al₂O₃": {"valence": -1.03, "conduction": 4.41}}, "HISS": {"Al₀.₂₅Ga₀.₇₅N": {"valence": 0.0, "conduction": 4.6}, "amorphous Al₂O₃": {"valence": -1.26, "conduction": 5.24}}, "TASK": {"Al₀.₂₅Ga₀.₇₅N": {"valence": 0.0, "conduction": 3.67}, "amorphous Al₂O₃": {"valence": -0.84, "conduction": 5.27}}, "r²SCAN": {"Al₀.₂₅Ga₀.₇₅N": {"valence": 0.0, "conduction": 2.89}, "amorphous Al₂O₃": {"valence": -0.76, "conduction": 3.61}}, "G₀W₀ from HSE06, in the bulk crystal, on HSE06's scale, with no like correction to the defect's levels": {"known_error": "G₀W₀'s edges aren't shown to be better than the hybrids'. It has no vertex terms or vibrations, its gap of Si is 1.41 eV, or 26% over the 1.12 measured at room temperature, and a start from r²SCAN made seven crystals' gaps 6 to 15% narrower.", "Al₀.₂₅Ga₀.₇₅N": {"valence": -0.83, "conduction": 3.65}}}, "reaction_energy_at_mid-gap_eV": {"exchanging atoms with orthorhombic S₈ and N₂ molecules": {"HSE06": -1.58, "HISS": -1.66, "r²SCAN": -1.28}}, "effect on the gap of Al₀.₂₅Ga₀.₇₅N": {"bare, it has a deep level in the gap; with the passivant, it is neutral across the gap": ["HSE06", "HISS", "r²SCAN"]}, "lowest_held_charges_as_the_Fermi_level_rises_through_that_gap": {"bare": {"HSE06": ["0", "−1"], "HISS": ["0", "−1"], "TASK": ["0", "−1"], "r²SCAN": ["0", "−1"]}, "passivated": {"HSE06": ["0"], "HISS": ["0"], "r²SCAN": ["0"]}}, "charge_transition_levels_eV": {"bare": {"0/−1": {"HSE06": 1.56, "HISS": 2.01, "TASK": 1.0, "r²SCAN": 1.04}}, "passivated": "No deep level was found."}, "agreement_of_the_functionals": {"all_give_the_reaction_with_the_elements_one_sign": true, "all_give_one_effect_on_the_gap": true}, "bare_at_mid-gap_in_HSE06": [{"charge": "−1", "net_spin_moment_mu_B": 0, "atoms": [{"atom": "N4", "bonds_angstrom": {"Al22": 1.809, "Ga19": 1.861, "Ga18": 1.866}, "bond_angles_degrees": [112.0, 115.6, 116.0], "iao_charge": -0.99, "iao_charge_in_the_clean_stack": -0.87}], "largest_move_of_a_host_atom_angstrom": {"within 5 Å": 0.1, "beyond": 0.06}, "localised_orbitals": [{"eV": 1.07, "spin": "both", "filling": 1.0, "share_on_the_near_atoms": 0.91, "largest_shares": {"N4": 0.63}}], "included_correction_for_periodic_images_eV": 0.11}], "passivated_in_HSE06": [{"charge": "0", "net_spin_moment_mu_B": 0, "atoms": [{"atom": "S286", "bonds_angstrom": {"Al22": 2.236, "Ga18": 2.26, "Ga19": 2.262}, "bond_angles_degrees": [99.7, 101.1, 102.0], "iao_charge": -0.23}], "new_bonds_angstrom": {"Ga18–S286": 2.26, "Ga19–S286": 2.26, "Al22–S286": 2.24}, "largest_move_of_a_host_atom_angstrom": {"within 5 Å": 0.15, "beyond": 0.05}, "included_correction_for_periodic_images_eV": 0.0, "near_atoms_angstrom": {"S286": [0.0, 0.0, 0.0], "Al22": [1.9, 0.54, 1.04], "Ga18": [-0.54, -1.95, 1.0], "Ga19": [-1.47, 1.38, 1.03], "O264": [-2.19, -0.36, -1.92], "O242": [0.66, 2.07, -2.03], "N8": [3.04, -0.79, 0.39], "O245": [1.69, -1.62, -2.18], "N5": [-0.95, 3.08, 0.25], "N3": [0.81, -3.12, 0.3], "N9": [2.24, 2.3, 0.43], "N13": [-2.29, -2.31, 0.3], "N14": [-3.22, 0.79, 0.5], "N37": [1.69, 0.5, 2.91], "N33": [-0.49, -1.78, 2.93], "N34": [-1.35, 1.25, 2.96], "Al280": [3.08, -0.81, -1.48]}}], "charges_tried_and_not_held_with_the_passivant": {"r²SCAN": {"+2": "a hole lay in the stack's own filled states, wholly or in part", "+1": "the charge or a change of bonds went elsewhere in the stack"}}, "run_times": ["r²SCAN relaxation in our DFT code, 14 runs (284 to 285 atoms): 55 to 1,019 s each on 16 vCPUs (AMD EPYC, Intel Xeon).", "search of the defect's forms with the learned potential PET-MAD, 2 runs (284 atoms): 209 to 240 s each on 16 vCPUs (AMD EPYC).", "r²SCAN single point with a search for lower states in our DFT code, 6 runs (284 to 285 atoms): 111 to 973 s each on 16 vCPUs (AMD EPYC, Intel Xeon).", "r²SCAN rough single points on the proposed forms in our DFT code, 3 runs (284 atoms): 32 to 131 s each on 16 vCPUs (Intel Xeon, Intel Xeon 6975P-C).", "HSE06 relaxation in our DFT code, 2 runs (284 to 285 atoms): 322 to 337 s each on 16 vCPUs (AMD EPYC).", "HSE06 single point with a search for lower states in our DFT code, 4 runs (284 to 285 atoms): 36 to 62 s each on one H200.", "HSE06 relaxation in our DFT code, 3 runs (284 atoms): 18 to 26 s each on one H200.", "HISS single point with a search for lower states in our DFT code, 3 runs (284 to 285 atoms): 54 to 78 s each on one H200.", "TASK single point with a search for lower states in our DFT code, 3 runs (284 to 285 atoms): 141 to 367 s each on 16 vCPUs (AMD EPYC, Intel Xeon).", "HSE06 single point with a search for lower states in our DFT code (284 atoms): 604 s on 32 vCPUs (AMD EPYC).", "HISS single point with a search for lower states in our DFT code (284 atoms): 723 s on 32 vCPUs (AMD EPYC)."]}